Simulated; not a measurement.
{"formula": "Zr2Cu2GeSiP2", "space_group": "P-4m2", "property": "electric field gradients and quadrupole couplings", "method": {"name": "r²SCAN", "program": "dft", "known_error": "In our tests on 74 crystals, 83 quadrupole couplings of various elements lay typically 10% from the measured ones, and within 25% four times in five, though small ones can be far off."}, "notes": ["The gradients are for atoms at rest. Vzz is the tensor's principal value of largest size. A coupling is the size of eQVzz/h, for the isotope's tabulated quadrupole moment Q (Stone, IAEA, INDC(NDS)-0833, 2021). A site's number counts its element's sites in the structure's order."], "caution": "Some of these results are doubtful; see the notes after them.", "structure": {"cell": {"a": 3.605, "c": 9.507}, "sites": [["Zr", "2g", 0, 0.5, 0.2692], ["Cu", "1a", 0, 0, 0], ["Cu", "1b", 0.5, 0.5, 0], ["Ge", "1c", 0.5, 0.5, 0.5], ["Si", "1d", 0, 0, 0.5], ["P", "2g", 0, 0.5, 0.832]], "relaxed_in": "r²SCAN", "starting_structure": "a calculated one from the Open Quantum Materials Database"}, "values": {"sites": {"Zr": {"Vzz_1e21_V_per_m2": 2.1, "asymmetry": 0.37, "isotope": "91Zr", "quadrupole_coupling_size_MHz": 8.93, "highest_NQR_line_MHz": 2.61}, "Cu1": {"Vzz_1e21_V_per_m2": 1.25, "asymmetry": 0.0, "Vzz_axis": "along c", "isotope": "63Cu", "quadrupole_coupling_size_MHz": 6.64, "highest_NQR_line_MHz": 3.32}, "Cu2": {"Vzz_1e21_V_per_m2": 1.27, "asymmetry": 0.0, "Vzz_axis": "along c", "isotope": "63Cu", "quadrupole_coupling_size_MHz": 6.74, "highest_NQR_line_MHz": 3.37}, "Ge": {"Vzz_1e21_V_per_m2": -12.7, "asymmetry": 0.0, "isotope": "73Ge", "quadrupole_coupling_size_MHz": 60.0, "highest_NQR_line_MHz": 9.99}, "Si": {"Vzz_1e21_V_per_m2": -5.68, "asymmetry": 0.0}, "P": {"Vzz_1e21_V_per_m2": 3.5, "asymmetry": 0.0}}}, "ground_state": {"method": "r²SCAN", "program": "dft", "energy_above_hull_meV_per_atom": 35, "magnetic_order": "none"}, "notes_on_the_results": {"notes": ["By Löwdin's projections, Cu1's d orbitals hold 9.73 electrons, and dxy + dx²−y² − (dxz + dyz)/2 − dz² is +0.03, with z along the axis of Vzz; Cu2's d orbitals hold 9.73 electrons, and dxy + dx²−y² − (dxz + dyz)/2 − dz² is +0.03, with z along the axis of Vzz. These counts move charge from anions to cations, so they compare only between sites with like neighbours, and to about 0.03 electron. A positive imbalance makes Vzz more positive, but uneven p orbitals, which aren't counted, often outweigh it.", "At Zr, Ge, Si and P, a coarser mesh of k-points may change the gradient by up to a quarter, or by 0.04 × 10²¹ V/m² where it is small."]}, "run_times": {"this_property": ["r²SCAN single point with electric field gradients (8 atoms, 3,072 k-points): 25 s on 16 vCPUs (AMD EPYC).", "r²SCAN single point with electric field gradients (8 atoms, 1,568 k-points): 46 s on 4 vCPUs (AMD EPYC).", "r²SCAN single point (8 atoms, 726 k-points): 31 s on 4 vCPUs (AMD EPYC).", "Together these used 12 vCPU-minutes."]}}